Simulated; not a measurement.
{"formula": "Tl2NpPuS4", "space_group": "P2/m", "property": "altermagnetism and spin splitting", "method": {"name": "r²SCAN+rVV10", "program": "dft", "known_error": "Its classing of a given order agreed with a second analysis for all 137 antiferromagnets in our tests, so it is as sure as the calculated order and structure."}, "notes": ["These values belong to the calculated collinear order, which may well not be the real one, and another order would have others.", "The values leave out spin–orbit coupling.", "The remaining notes are on the crystal's structure and ground state.", "A partly filled 5f shell has several states in r²SCAN, and a calculation can end in one that is up to 0.1 eV per atom above the lowest, with another gap and another ranking of the magnetic orders.", "The moments on neptunium and plutonium are the spins alone, without the orbital moment, which opposes the spin and is usually as large or larger. The real moments on neptunium and plutonium, and their order, may be quite different, or they may vanish. With five 5f electrons plutonium's real moment is about 1 μB at most, and with six it is zero, so a larger spin here doesn't mean a larger real moment.", "r²SCAN puts the filled 5f levels of neptunium and plutonium too high and the empty ones too low, so the real gap may be much wider than r²SCAN's.", "The ground state's two gaps alone don't show whether spin–orbit coupling has inverted the bands.", "With spin–orbit coupling a gap in r²SCAN+rVV10 is usually too narrow, unless the bands are inverted, so it needn't be nearer the real one than the gap without.", "r²SCAN+rVV10 can choose the wrong magnetic order, or give one to a crystal that really has none."], "caution": "The crystal's structure or ground state is in some doubt; see the notes after the results.", "structure": {"cell": {"a": 7.09, "b": 4.128, "c": 7.763, "beta": 107.96}, "sites": [["Tl", "1a", 0, 0, 0], ["Tl", "1e", 0.5, 0.5, 0], ["Np", "1f", 0, 0.5, 0.5], ["Pu", "1g", 0.5, 0, 0.5], ["S", "2m", 0.2349, 0, 0.7027], ["S", "2n", 0.2656, 0.5, 0.298]], "relaxed_in": "r²SCAN+rVV10", "starting_structure": "a calculated one from the Alexandria database"}, "values": {"is_altermagnet": false, "largest_spin_moment_within_a_sphere_μB": 4.76}, "ground_state": {"method": "r²SCAN+rVV10", "program": "dft", "energy_above_hull_meV_per_atom": 0, "magnetic_order": "antiferromagnetic", "kind_of_order_is_decided_in_this_method": false}, "notes_on_the_results": {"notes": ["In the calculated order, spins are parallel out to 7.13 Å, and opposed in all of the Np–Pu pairs at 7.75 Å and in all of the Np–Np pairs at 7.76 Å. The real crystal's pattern can be another.", "It isn't an altermagnet, since a translation takes one spin's atoms to the other's, which makes the two spins' bands the same at every k-point. None of the orders that were searched is one.", "The remaining notes are on the crystal's structure and ground state.", "The magnetic order is undecided, since the lowest states are too close to rank with confidence."]}}